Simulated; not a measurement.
{"property": "core-level binding energies and their shifts (XPS)", "surface": "β-Si₃N₄(0001) with 6.0 NH₂ and 6.0 NH per nm²", "species": "What this step leaves on the surface.", "step": "Co-reactant's ligand exchange, on β-Si₃N₄(0001) with 6.0 NH₂ and 6.0 NH per nm²: first ZrCp(NMe₂)₃ binds at N–H and loses NMe₂ as HNMe₂; and in this step NH₃ replaces the grafted group's NMe₂ with NH₂, releasing HNMe₂", "equation": "N–Zr(C₅H₅)(NMe₂)₂* + NH₃ → N–Zr(C₅H₅)(NH₂)(NMe₂)* + HNMe₂", "notation": "A star marks what is bound to the surface. The atoms before a grafted atom count the surface's hydrogens that its ligands have taken, and it may be bonded to more. Cp is cyclopentadienyl and NMe₂ is dimethylamido.", "molecules": ["ZrCp(NMe₂)₃, (cyclopentadienyl)tris(dimethylamido)zirconium", "NH₃, ammonia", "HNMe₂, dimethylamine"], "structure_from": "r²SCAN+rVV10 in our DFT code relaxed it, after a search with a learned potential. In that functional the step's energy is -0.07 eV, where a negative one is downhill. That doesn't show that the step occurs, and the product may have lower forms.", "series": ["Core levels after a step on several surfaces: first ZrCp(NMe₂)₃ binds at X–H and loses NMe₂ as HNMe₂; and in this step NH₃ replaces the grafted group's NMe₂ with NH₂, releasing HNMe₂, changing the surface", "Core levels after a step on β-Si₃N₄(0001) with 6.0 NH₂ and 6.0 NH per nm²: first M(C₅H₅)(NMe₂)₃ binds at N–H and loses NMe₂ as HNMe₂; and in this step NH₃ replaces the grafted group's NMe₂ with NH₂, releasing HNMe₂, changing the central atom M", "Core levels after a step on β-Si₃N₄(0001) with 6.0 NH₂ and 6.0 NH per nm²: first a precursor of Zr binds at N–H and loses NMe₂ as HNMe₂; and in this step NH₃ replaces the grafted group's NMe₂ with NH₂, releasing HNMe₂, changing the rest of the precursor", "Core levels after a step on β-Si₃N₄(0001) with 6.0 NH₂ and 6.0 NH per nm²: first ZrCp(NMe₂)₃ binds at N–H and loses NMe₂ as HNMe₂; and in this step HY replaces the grafted group's NMe₂ with Y, releasing HNMe₂, changing the molecule HY", "Core levels after a step on β-Si₃N₄(0001) with 6.0 NH₂ and 6.0 NH per nm²: NH₃ replaces one NMe₂ of grafted ZrCp(NMe₂)₃ after another, changing the number of ligands already replaced"], "slab": "The slab was cut from the bulk crystal, with five atomic planes. Its lowest layers are held at the bulk's places, and their cut bonds are capped with H. Its top was annealed with the learned potential PET-MAD-S 1.6, and r²SCAN+rVV10 then chose among several forms. Here its cell has 45 Si, 71 N, 57 H, Zr and 7 C in all, on 1.50 nm², which makes 0.67 of the added species per nm². The crystal's own narrow channels run straight through the slab, to its held back.", "definition": "A binding energy is the energy that takes one electron out of that atom's core shell, with the other electrons relaxed and the nuclei held, as in the main line of an X-ray photoelectron spectrum (XPS). It counts from the clean face's vacuum level, with the substrate's own lines held where they are on the clean face, as spectra are aligned in practice. A measured spectrum counts from the sample's Fermi level, and so lies several eV lower, so it's the distances between the lines here, the substrate's included, that compare with one. A shift is this line less the other, so that a positive one is a higher binding energy. Its initial-state part is the change in the depth of the shell's Kohn–Sham level without a hole, and its final-state part is the rest, which is negative where the hole is better screened. Satellites, multiplets and vibrations are left out.", "method": "Plane-wave PAW DFT in VASP 6.6.1, in r²SCAN, HSE06 and PBEsol, all on that one structure, with a cutoff of 450 eV, real-space projectors, Gaussian smearing of 0.05 eV, the Γ point, and the Coulomb kernel cut off across the vacuum. The PAW files are Si_GW, N_GW, H, Zr_sv and C. Each energy is the difference of two self-consistent total energies, with and without the hole (ΔSCF). The hole is spherical and has no spin, and the rest of the core is frozen. The runs have no spin. The electron leaves the slab. Our own classical correction turns the thin slab, with a hole in every cell, into a thick solid with one hole. It treats the hole as a charge in a layered dielectric (after Komsa and Pasquarello, Phys. Rev. Lett. 110, 095505, 2013), whose permittivity is the slab's own answer to a field in r²SCAN. With a hole the bands' fillings are held, with few or no empty bands, so VASP's warnings of too few bands and of their order are expected. The energy is minimised until a step gains under 3 meV, or for at most 16 steps (twice, if those still gain over 30), in PBEsol from the ground state's orbitals, and then in each other functional from the last one's. That aims at the state which grows out of the ground state, though where the hole pulls an empty level down, electrons can drift into it. Charges are Bader's, from critic2, and count the hole's own. They're only a rough guide to a shift, since a hole makes its atom's basin swell, and the border between two atoms of one element moves easily. So a species' gain of Bader electrons overstates what the hole draws from the slab, most of all where its atom is bonded to the surface. A bond here is a distance within about 0.4 Å of the sum of two covalent radii.", "scale": "The calculation gives only differences, so each functional is made to match one measured line of each element, which no shift depends on: Zr 3d5/2 at 178.8 eV from the Fermi level in zirconium (as given by the X-Ray Data Booklet), with HSE06 made to match r²SCAN on ZrCl4 gas instead; N 1s at 405.52 eV in NH3 gas (as given by Jana and Herbert, 2023); C 1s at 290.84 eV in CH4 gas (as given by Wang and Chong, 2025); Si 2p3/2 at 107.1 eV in SiH4 gas (our estimate from the 107.3 eV that Ozaki et al., 2016 give for Si 2p, which we take for the doublet's centre). ", "known_errors": "Our lab check was on OH, water and small molecules on oxides, half of them on TiO₂. r²SCAN missed 14 measured shifts between two lines of one element in one sample by 0.30 eV on average, or 11% of their mean size (HSE06 by 0.31 eV and PBEsol by 0.29 eV), and by 1.1 at most, and had the right sign in 14 of the 14 of 0.2 eV or more. It missed 4 distances between lines of unlike elements by 0.34 eV on average, or 0.16% (HSE06 by 0.26 eV and PBEsol by 0.53 eV), and by 0.5 at most. That met our own marks. It had no case like this one, with such a species on this sort of substrate, so these values' errors may be larger. A transition metal's own line in a compound is less sure: r²SCAN missed 6 measured shifts of Ti, Cr, Fe and Co between gases by 0.45 eV on average, or 18% (HSE06 by 0.30 eV). The scale of Zr is set in a metallic crystal, and carries over to other materials less well. On such scales r²SCAN's binding energies of gases were off from measurements by -0.1 to +0.1 eV for Sn, -1.2 to -0.3 eV for Ti, -1.1 to -0.3 eV for Cr, +0.3 to +0.4 eV for Fe and +0.2 to +0.9 eV for Co (at most 0.3%), and no other element was tested. A distance between such a line and another element's has that error too, and shifts between like compounds should be surer. On the molecules by which we chose the PAW files, r²SCAN's shifts differed on average from those of all-electron PySCF, whose whole core relaxes, by 0.05 eV for Zr (2%; 4 molecules; 0.05 eV in the final-state part alone), 0.04 eV for N (1%; 8 molecules; 0.02 eV in the final-state part alone), 0.05 eV for C (1%; 10 molecules; 0.03 eV in the final-state part alone) and 0.18 eV for Si (7%; 6 molecules; 0.11 eV in the final-state part alone). In tests on a few insulators and semiconductors, a line moved by 0.03 eV on average and 0.16 at most with the holes twice as far apart, at the same coverage (21 holes, in PBEsol); by 0.03 eV on average and 0.10 at most with a thicker slab (9 holes, in PBEsol); by 0.01 eV on average and 0.08 at most with a finer k-mesh (15 holes, in PBEsol); by 0.03 eV on average and 0.13 at most with a cutoff of 600 eV and exact projectors (9 holes, in r²SCAN). Between our thin slabs of one compound, the distance of the substrate's own lines from each other varies by up to about 0.4 eV (0.7 in SrTiO₃). No shift of a surface species from a free molecule was checked against measurements, and such a one also has the error of the face's vacuum level. The lines are for this coverage, and include the field of the species in the other cells. In three PBEsol tests outside metals, a quarter of the coverage moved a line by 0.14 to 0.37 eV, or 14 to 27% of the species' change to the vacuum level. A line also depends on its structure: bonds 0.02 Å shorter moved one molecule's Hf 4f by 0.22 eV.", "substrate": {"about": "Its own lines are of a hole on one atom near the clean slab's middle, which is only 4 Å under its outermost atoms, moved by their initial-state shifts to the mean of that element's atoms there.", "binding_energy_eV": {"Si 2p3/2": {"r²SCAN": 104.67, "HSE06": 104.68, "PBEsol": 104.55}, "N 1s": {"r²SCAN": 400.42, "HSE06": 400.44, "PBEsol": 400.55}}, "standard_deviation_of_those_atoms'_levels_in_r²SCAN_eV": {"Si": 0.05, "N": 0.1}, "electronic_permittivity_in_the_slab's_middle_in_r²SCAN": 4.1, "change_of_the_vacuum_level_from_the_clean_face's_in_r²SCAN_eV": 0.23}, "lines": [{"line": "Zr 3d5/2", "atom": "Zr1", "which_is": "Zr in C7H13N2Zr, bonded to 2 N and 5 C, and to N of the surface", "atoms_like_it_with_itself": 1, "bond_lengths_ang": {"N": [2.04, 2.09], "C": [2.53, 2.53, 2.55, 2.56, 2.58], "surface N": [2.07]}, "height_over_the_clean_face's_outermost_heavy_atom_ang": 2.0, "binding_energy_eV": {"r²SCAN": 184.6, "HSE06": 184.52, "PBEsol": 184.31}, "shifts": [{"from": "free ZrCp(NMe2)3's Zr bonded to 3 N and 5 C", "eV": {"r²SCAN": -0.86, "HSE06": -0.88, "PBEsol": -0.88}, "initial-state_part_in_r²SCAN_eV": -0.19, "final-state_part_in_r²SCAN_eV": -0.67}], "in_r²SCAN": {"bader_charge_without_and_with_the_hole_e": [2.33, 2.23], "species'_gain_of_bader_electrons_with_the_hole": 0.31, "correction_for_the_hole's_images_already_included_eV": 2.44}}, {"line": "N 1s", "atom": "N2", "which_is": "N in C7H13N2Zr, bonded to 2 H and Zr", "atoms_like_it_with_itself": 1, "bond_lengths_ang": {"H": [1.01, 1.02], "Zr": [2.04]}, "hydrogen_bonds": ["donated to N, 2.09 Å from the H"], "height_over_the_clean_face's_outermost_heavy_atom_ang": 2.2, "binding_energy_eV": {"r²SCAN": 401.3, "HSE06": 401.3, "PBEsol": 401.36}, "shifts": [{"from": "the substrate's own line", "eV": {"r²SCAN": 0.88, "HSE06": 0.86, "PBEsol": 0.81}, "initial-state_part_in_r²SCAN_eV": 0.49, "final-state_part_in_r²SCAN_eV": 0.39}, {"from": "free NH3's N bonded to 3 H", "eV": {"r²SCAN": -4.22, "HSE06": -4.22, "PBEsol": -4.16}, "initial-state_part_in_r²SCAN_eV": -1.23, "final-state_part_in_r²SCAN_eV": -2.99}], "in_r²SCAN": {"bader_charge_without_and_with_the_hole_e": [-1.43, -1.3], "species'_gain_of_bader_electrons_with_the_hole": 0.18, "correction_for_the_hole's_images_already_included_eV": 2.42}}, {"line": "C 1s", "atom": "C3", "which_is": "C in C7H13N2Zr, bonded to H, 2 C and Zr", "atoms_like_it_with_itself": 5, "bond_lengths_ang": {"H": [1.08], "C": [1.41, 1.41], "Zr": [2.55]}, "height_over_the_clean_face's_outermost_heavy_atom_ang": 4.2, "binding_energy_eV": {"r²SCAN": 288.89, "HSE06": 289.01, "PBEsol": 288.94}, "shifts": [{"from": "free ZrCp(NMe2)3's C bonded to H, 2 C and Zr", "eV": {"r²SCAN": -0.94, "HSE06": -0.94, "PBEsol": -0.96}, "initial-state_part_in_r²SCAN_eV": -0.23, "final-state_part_in_r²SCAN_eV": -0.71}], "in_r²SCAN": {"bader_charge_without_and_with_the_hole_e": [-0.17, -1.27], "species'_gain_of_bader_electrons_with_the_hole": 0.14, "range_of_the_like_atoms'_initial-state_shifts_from_this_one_eV": [-0.09, 0.03], "correction_for_the_hole's_images_already_included_eV": 2.58}}, {"line": "N 1s", "atom": "N4", "which_is": "N in C7H13N2Zr, bonded to 2 C and Zr", "atoms_like_it_with_itself": 1, "bond_lengths_ang": {"C": [1.45, 1.45], "Zr": [2.09]}, "hydrogen_bonds": ["accepted from N, 2.22 Å from the H"], "height_over_the_clean_face's_outermost_heavy_atom_ang": 2.6, "binding_energy_eV": {"r²SCAN": 401.76, "HSE06": 401.77, "PBEsol": 401.93}, "shifts": [{"from": "the substrate's own line", "eV": {"r²SCAN": 1.34, "HSE06": 1.33, "PBEsol": 1.38}, "initial-state_part_in_r²SCAN_eV": 1.07, "final-state_part_in_r²SCAN_eV": 0.27}, {"from": "free ZrCp(NMe2)3's N bonded to 2 C and Zr (the mean of 3 such atoms, at 402.79 eV in r²SCAN, which lie from 402.59 to 402.92)", "eV": {"r²SCAN": -1.03, "HSE06": -1.04, "PBEsol": -1.06}, "initial-state_part_in_r²SCAN_eV": -0.29, "final-state_part_in_r²SCAN_eV": -0.74}], "in_r²SCAN": {"bader_charge_without_and_with_the_hole_e": [-1.31, -1.21], "species'_gain_of_bader_electrons_with_the_hole": 0.15, "correction_for_the_hole's_images_already_included_eV": 2.49}}, {"line": "C 1s", "atom": "C5", "which_is": "C in C7H13N2Zr, bonded to 3 H and N", "atoms_like_it_with_itself": 2, "bond_lengths_ang": {"H": [1.09, 1.1, 1.1], "N": [1.45]}, "height_over_the_clean_face's_outermost_heavy_atom_ang": 3.3, "binding_energy_eV": {"r²SCAN": 289.72, "HSE06": 289.73, "PBEsol": 289.68}, "shifts": [{"from": "free ZrCp(NMe2)3's C bonded to 3 H and N", "eV": {"r²SCAN": -1.09, "HSE06": -1.07, "PBEsol": -1.12}, "initial-state_part_in_r²SCAN_eV": -0.36, "final-state_part_in_r²SCAN_eV": -0.73}], "in_r²SCAN": {"bader_charge_without_and_with_the_hole_e": [0.36, -0.76], "species'_gain_of_bader_electrons_with_the_hole": 0.11, "range_of_the_like_atoms'_initial-state_shifts_from_this_one_eV": [0.0, 0.1], "correction_for_the_hole's_images_already_included_eV": 2.56}}, {"line": "N 1s", "atom": "N6", "which_is": "surface N bonded to H and Si, and to Zr of the species", "atoms_like_it_with_itself": 1, "bond_lengths_ang": {"H": [1.02], "Si": [1.71], "species Zr": [2.07]}, "hydrogen_bonds": ["donated to N, 2.01 Å from the H"], "height_over_the_clean_face's_outermost_heavy_atom_ang": 0.0, "binding_energy_eV": {"r²SCAN": 400.28, "HSE06": 400.3, "PBEsol": 400.41}, "shifts": [{"from": "the substrate's own line", "eV": {"r²SCAN": -0.14, "HSE06": -0.14, "PBEsol": -0.14}, "initial-state_part_in_r²SCAN_eV": -0.07, "final-state_part_in_r²SCAN_eV": -0.07}], "in_r²SCAN": {"bader_charge_without_and_with_the_hole_e": [-1.82, -1.5], "correction_for_the_hole's_images_already_included_eV": 2.26}}], "agreement_of_the_functionals": {"shifts_whose_sign_they_agree_on": 8, "shifts_whose_sign_they_disagree_on": 0, "their_mean_span": "0.04 eV, or 3% of the shifts' mean size"}, "clean_face's_top_atoms'_binding_energies_in_r²SCAN_eV": ["N bonded to 2 H and Si, 0.0 Å deep: 402.16", "N bonded to H and 2 Si, 1.5 Å deep: 400.95", "N bonded to 3 Si, 1.2 Å deep: 400.59", "N bonded to 3 Si, 2.9 Å deep: 400.64"], "structure": {"about": "In Å, with z along the outward normal. The atoms with lines are numbered, and the rest of the species and the slab's nearest atoms follow.", "cell_ang": [[13.158, 0.0, 0.0], [-6.579, 11.395, 0.0], [0.0, 0.0, 24.0]], "atoms": ["Zr1 0.00 0.00 0.00", "N2 -0.22 -2.02 0.17", "C3 -1.37 0.20 2.15", "N4 1.99 0.33 0.55", "C5 2.84 -0.56 1.32", "N6 -0.17 0.58 -1.98", "C -1.22 2.05 0.82", "C -0.69 1.43 1.97", "C -2.33 0.07 1.11", "C -2.24 1.22 0.29", "H -0.90 3.00 0.40", "H 0.10 1.81 2.59", "H -1.18 -0.52 2.92", "H -2.99 -0.77 0.95", "H -2.81 1.39 -0.61", "C 2.45 1.70 0.63", "H 3.87 -0.55 0.95", "H 2.87 -0.27 2.38", "H 2.46 -1.58 1.26", "H 3.45 1.82 0.19", "H 2.50 2.05 1.67", "H 1.78 2.37 0.08", "H 0.27 -2.62 -0.50", "H -0.81 -2.59 0.76", "H -0.95 1.22 -2.18", "Si 0.79 0.51 -3.40", "N 1.61 -3.27 -1.97", "H 3.34 0.11 -1.21", "H 2.33 -2.89 -1.38", "H 1.41 3.35 -1.92", "H -2.86 0.94 -2.86", "H -5.03 1.02 -1.16", "H -1.66 -3.31 -1.82", "H -3.02 3.76 -1.17", "H -0.88 -1.64 -2.79", "H 1.59 -4.28 -1.97", "N -4.86 0.51 -2.02", "H -1.62 4.27 -1.92", "N 3.96 0.23 -2.00", "H 1.66 4.82 -1.16", "N 1.84 -0.86 -3.27", "H 4.91 0.45 -1.77", "N 1.84 1.86 -3.52", "N 1.73 4.30 -2.03", "N -2.40 1.58 -3.51", "N -0.14 0.57 -4.88", "N -2.60 4.07 -2.03", "H 2.59 1.84 -2.83"]}, "run_times": ["the ground state of a slab in VASP, in PBEsol and then r²SCAN and then HSE06, with its answer to a field (181 atoms): 1,799 s on 16 vCPUs (AMD EPYC).", "a core hole of a slab in VASP, in PBEsol and then r²SCAN and then HSE06, 6 runs (181 atoms): 982 to 1,387 s each on 16 vCPUs (AMD EPYC, Intel Xeon)."]}